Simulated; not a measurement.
{"material": "amorphous InTaO₄ on Si", "family": "amorphous insulators on silicon, germanium and other cubic channels", "design": {"channel": "Si", "host": "In", "guest": "Ta", "share": 0.5, "nitrogen": 0}, "what": "one periodic stack of amorphous InTaO₄ and Si(001), with two interfaces", "formula": "In19Ta19O92Si88", "method": "A stack is periodic, with two abrupt interfaces on Si(001), and has no native oxide, interlayer, hydrogen or fixed charge. The insulator has just enough extra anions to take the electrons of the faces' cut bonds. The insulator was melted and quenched between the faces by the learned potential PET-MAD, with every mass set to 25 u, under restraints that keep the channel whole, its back bonds free of anions, the anions apart and the film unpolarised. Then r²SCAN relaxed it for up to about eight steps at one k-point, with the channel's inner planes held, and lined up the two sides by the potentials at their atoms. The insulator's edges are medians over 6 cells of the glass alone, which PET-MAD quenched and r²SCAN relaxed. They are from PBE0 with 1/ε∞ of exact exchange, in one snapshot of PET-MAD's zero-point and 300 K vibrations. The channel's edges are HSE06's at r²SCAN's lattice, with the valence edge raised as spin–orbit coupling raises r²SCAN's. The code is our DFT code, but for the channel's lattice and spin–orbit shift and the glass's ε∞, which are VASP's.", "check_against_measurements": {"summary": "This method failed its check, against internal photoemission from one group on 12 channels and photoemission from seven groups on silicon. Between channels, a change in the insulator's conduction edge over the channel's valence edge was 0.68 eV off (root mean square), where 0.5 was allowed and predicting no change gives 0.70. A change of insulator was 0.69 eV off for electrons, against 0.64, and 0.87 for holes, against 0.92. Without silica, both were about twice as far off as predicting no change. Against internal photoemission, the conduction edges of insulators other than silica lay 0.5 eV too low on silicon, on average, and 0.5 eV too high on germanium. Barriers for holes were 0.7 eV too high on average, and Al₂O₃'s and HfO₂'s on silicon 0.9 to 2.3 eV too high. Nine of the alloy channels weren't compared, SiGe among them. The channel's gap, which the barrier for electrons subtracts, is unchecked, as are the density, the permittivity and the bonds.", "properties": {}}, "caveats": ["The potential feels no long-range field, and it sets where the ions near the interface end up, and so the interface's dipole. Melting eight pairs again in r²SCAN moved their mean barriers by up to 0.7 eV, and the standard errors leave that out.", "A stack has a gap if r²SCAN gives it over 0.3 eV at its one k-point. The others are averaged in, and the mean is unsound if they are the majority.", "By our own rule, a cell is partly crystallised if its cations' strongest Bragg peak is over half a perfect crystal's. Glassy ones have 0.15 to 0.4 of it, and some lie between.", "The hybrid's gaps of these glasses can miss those of real films by about 2 eV either way. Silica's is 9.9 eV against a measured 8.9 (Afanas'ev and Stesmans, 2000)."], "against_photoemission": "This very pair wasn't compared. In the check's Ta₂O₅ on Si, the barrier for holes is 0.53 eV above one group's measured value. This design may miss by another amount.", "this_stack": {"electron_barrier_ev": 0.518, "hole_barrier_ev": 3.079, "r2scan_gap_at_one_k_point_ev": 0.014}, "mean_of_all_stacks": {"electron_barrier_ev": 0.303, "hole_barrier_ev": 3.295, "percent_with_a_gap": 60.0}, "partly_crystallised": false, "strongest_bragg_peak_of_the_cations": 0.279, "mean_atom_of_the_channel_faces": {"bonds_to_insulator_anions": 2.062, "bonds_to_insulator_cations": 0.0, "bonds_along_the_face": 0.0, "share_with_under_four_bonds": 0.0}, "largest_force_left_ev_angstrom": 0.127, "quench_ps": 13.8, "structure_from_learned_potential": {"lattice_angstrom": [[10.88, 0.0, 0.0], [0.0, 10.88, 0.0], [0.0, 0.0, 30.838]], "sites_fractional": [["Si", 0.0289, 0.0076, 0.4432], ["Si", 0.235, 0.2244, 0.439], ["Si", 0.9745, 0.4815, 0.4459], ["Si", 0.2758, 0.7733, 0.445], ["Si", 0.4901, 0.9808, 0.4443], ["Si", 0.7717, 0.2623, 0.4446], ["Si", 0.5044, 0.5143, 0.4372], ["Si", 0.7209, 0.7152, 0.4341], ["Si", 0.1227, 0.3766, 0.4005], ["Si", 0.383, 0.121, 0.3975], ["Si", 0.1279, 0.867, 0.3977], ["Si", 0.3701, 0.6305, 0.3953], ["Si", 0.6231, 0.3666, 0.3994], ["Si", 0.8785, 0.1185, 0.4002], ["Si", 0.6212, 0.8727, 0.3956], ["Si", 0.8753, 0.6146, 0.3958], ["Si", 0.9993, 0.2494, 0.3546], ["Si", 0.2513, 0.9975, 0.3537], ["Si", 0.9997, 0.746, 0.3537], ["Si", 0.2455, 0.4993, 0.3541], ["Si", 0.5015, 0.2473, 0.3532], ["Si", 0.7505, 0.0003, 0.3543], ["Si", 0.4976, 0.7501, 0.3512], ["Si", 0.7458, 0.4933, 0.3529], ["Si", 0.125, 0.125, 0.3087], ["Si", 0.375, 0.375, 0.3087], ["Si", 0.125, 0.625, 0.3087], ["Si", 0.375, 0.875, 0.3087], ["Si", 0.625, 0.125, 0.3087], ["Si", 0.875, 0.375, 0.3087], ["Si", 0.625, 0.625, 0.3087], ["Si", 0.875, 0.875, 0.3087], ["Si", 0.0, 0.0, 0.2646], ["Si", 0.25, 0.25, 0.2646], ["Si", 0.0, 0.5, 0.2646], ["Si", 0.25, 0.75, 0.2646], ["Si", 0.5, 0.0, 0.2646], ["Si", 0.75, 0.25, 0.2646], ["Si", 0.5, 0.5, 0.2646], ["Si", 0.75, 0.75, 0.2646], ["Si", 0.125, 0.375, 0.2205], ["Si", 0.375, 0.125, 0.2205], ["Si", 0.125, 0.875, 0.2205], ["Si", 0.375, 0.625, 0.2205], ["Si", 0.625, 0.375, 0.2205], ["Si", 0.875, 0.125, 0.2205], ["Si", 0.625, 0.875, 0.2205], ["Si", 0.875, 0.625, 0.2205], ["Si", 0.0, 0.25, 0.1764], ["Si", 0.25, 0.0, 0.1764], ["Si", 0.0, 0.75, 0.1764], ["Si", 0.25, 0.5, 0.1764], ["Si", 0.5, 0.25, 0.1764], ["Si", 0.75, 0.0, 0.1764], ["Si", 0.5, 0.75, 0.1764], ["Si", 0.75, 0.5, 0.1764], ["Si", 0.125, 0.125, 0.1323], ["Si", 0.375, 0.375, 0.1323], ["Si", 0.125, 0.625, 0.1323], ["Si", 0.375, 0.875, 0.1323], ["Si", 0.625, 0.125, 0.1323], ["Si", 0.875, 0.375, 0.1323], ["Si", 0.625, 0.625, 0.1323], ["Si", 0.875, 0.875, 0.1323], ["Si", 0.0025, 0.0011, 0.0885], ["Si", 0.25, 0.2531, 0.0841], ["Si", 0.006, 0.5022, 0.0858], ["Si", 0.2454, 0.7514, 0.0882], ["Si", 0.4973, 0.0062, 0.0866], ["Si", 0.745, 0.2511, 0.0872], ["Si", 0.501, 0.4969, 0.0866], ["Si", 0.747, 0.7491, 0.0892], ["Si", 0.1393, 0.3907, 0.0362], ["Si", 0.3752, 0.1287, 0.0379], ["Si", 0.1236, 0.8793, 0.0422], ["Si", 0.3588, 0.613, 0.0472], ["Si", 0.6212, 0.369, 0.0386], ["Si", 0.8744, 0.1239, 0.046], ["Si", 0.623, 0.874, 0.0454], ["Si", 0.8725, 0.6284, 0.0449], ["Si", 0.977, 0.274, 0.0041], ["Si", 0.268, 0.9791, 0.9951], ["Si", 0.972, 0.7758, 0.0008], ["Si", 0.2646, 0.4605, 0.9675], ["Si", 0.4733, 0.2733, 0.9876], ["Si", 0.7651, 0.9837, 0.0019], ["Si", 0.4693, 0.7582, 0.0091], ["Si", 0.7714, 0.4829, 0.0002], ["O", 0.1298, 0.8, 0.6447], ["O", 0.7977, 0.2866, 0.6817], ["O", 0.4335, 0.4826, 0.4806], ["Ta", 0.2169, 0.1746, 0.5397], ["O", 0.7313, 0.6864, 0.5723], ["O", 0.0289, 0.5717, 0.5984], ["O", 0.7802, 0.9405, 0.5302], ["O", 0.5327, 0.3574, 0.7159], ["Ta", 0.4302, 0.3682, 0.7632], ["O", 0.9831, 0.627, 0.6862], ["O", 0.1481, 0.2169, 0.8712], ["O", 0.6693, 0.6244, 0.8588], ["In", 0.3514, 0.2656, 0.8851], ["O", 0.6897, 0.0615, 0.9668], ["Ta", 0.2788, 0.7244, 0.6438], ["O", 0.1377, 0.1107, 0.4428], ["O", 0.7685, 0.4287, 0.5471], ["O", 0.0268, 0.7072, 0.9593], ["O", 0.6289, 0.3903, 0.63], ["O", 0.2102, 0.8026, 0.904], ["O", 0.7801, 0.489, 0.7443], ["O", 0.3763, 0.3804, 0.8297], ["O", 0.2366, 0.713, 0.4917], ["O", 0.0963, 0.7077, 0.7647], ["O", 0.5382, 0.6076, 0.6912], ["Ta", 0.698, 0.5517, 0.8073], ["O", 0.8493, 0.7732, 0.7388], ["Ta", 0.6712, 0.8009, 0.5343], ["O", 0.2329, 0.0349, 0.949], ["O", 0.8673, 0.6034, 0.8051], ["O", 0.3106, 0.7269, 0.5806], ["In", 0.9605, 0.9759, 0.5547], ["O", 0.4803, 0.213, 0.9378], ["O", 0.3531, 0.7449, 0.788], ["O", 0.3764, 0.8838, 0.455], ["O", 0.7826, 0.5762, 0.6389], ["O", 0.9958, 0.3367, 0.5945], ["Ta", 0.6787, 0.5103, 0.5877], ["In", 0.3801, 0.5966, 0.5305], ["O", 0.4011, 0.4066, 0.9803], ["In", 0.1928, 0.1291, 0.7332], ["O", 0.8781, 0.3666, 0.4595], ["O", 0.0549, 0.2042, 0.5193], ["In", 0.9661, 0.236, 0.6529], ["O", 0.138, 0.0319, 0.5727], ["O", 0.7618, 0.9966, 0.7264], ["O", 0.332, 0.7495, 0.7026], ["Ta", 0.0863, 0.6535, 0.9013], ["O", 0.5127, 0.7008, 0.9611], ["In", 0.4012, 0.8947, 0.562], ["O", 0.8741, 0.3764, 0.9904], ["O", 0.1541, 0.9042, 0.8245], ["Ta", 0.0417, 0.3115, 0.9045], ["O", 0.5045, 0.761, 0.5219], ["In", 0.6767, 0.4711, 0.6891], ["O", 0.3476, 0.0585, 0.5386], ["O", 0.6896, 0.3854, 0.8278], ["Ta", 0.8619, 0.8985, 0.8722], ["In", 0.8836, 0.3127, 0.7445], ["O", 0.0208, 0.2236, 0.9562], ["O", 0.7566, 0.756, 0.4826], ["Ta", 0.3742, 0.7595, 0.9195], ["O", 0.5903, 0.9391, 0.5685], ["Ta", 0.2077, 0.8456, 0.7742], ["O", 0.1695, 0.6043, 0.8515], ["Ta", 0.6709, 0.0877, 0.539], ["O", 0.7297, 0.5331, 0.9538], ["In", 0.4742, 0.9993, 0.6803], ["O", 0.98, 0.7853, 0.5723], ["O", 0.2812, 0.2542, 0.4876], ["Ta", 0.4552, 0.0648, 0.8102], ["In", 0.671, 0.678, 0.9212], ["O", 0.0092, 0.5474, 0.4901], ["In", 0.6157, 0.204, 0.6498], ["O", 0.3302, 0.5289, 0.7477], ["O", 0.3257, 0.0029, 0.7712], ["O", 0.8696, 0.8375, 0.6518], ["O", 0.0092, 0.1788, 0.7223], ["O", 0.0006, 0.0512, 0.646], ["In", 0.1829, 0.4592, 0.7129], ["O", 0.8694, 0.8813, 0.9863], ["O", 0.005, 0.9462, 0.4888], ["Ta", 0.144, 0.434, 0.604], ["O", 0.3627, 0.8543, 0.9859], ["O", 0.8884, 0.2847, 0.8756], ["In", 0.1773, 0.002, 0.8853], ["O", 0.2147, 0.5137, 0.553], ["O", 0.5957, 0.1824, 0.5794], ["O", 0.8334, 0.1302, 0.567], ["O", 0.7627, 0.0631, 0.8732], ["O", 0.2583, 0.5969, 0.9447], ["Ta", 0.4756, 0.6863, 0.7383], ["In", 0.1827, 0.9941, 0.6363], ["O", 0.3709, 0.8942, 0.632], ["O", 0.2259, 0.3618, 0.9287], ["O", 0.7363, 0.2085, 0.4925], ["O", 0.1133, 0.9418, 0.731], ["O", 0.4826, 0.1994, 0.7758], ["In", 0.0862, 0.663, 0.536], ["O", 0.2422, 0.2891, 0.5838], ["In", 0.8972, 0.294, 0.5369], ["O", 0.2421, 0.5511, 0.6467], ["Ta", 0.7076, 0.875, 0.7636], ["O", 0.1219, 0.3553, 0.6622], ["O", 0.9546, 0.7442, 0.877], ["O", 0.5241, 0.5382, 0.5686], ["Ta", 0.9474, 0.6282, 0.7503], ["O", 0.6387, 0.7052, 0.7719], ["O", 0.2944, 0.0851, 0.6792], ["O", 0.7295, 0.8521, 0.9096], ["O", 0.5663, 0.1658, 0.8549], ["Ta", 0.9222, 0.6885, 0.6324], ["O", 0.581, 0.9523, 0.8026], ["O", 0.6188, 0.6095, 0.4435], ["Ta", 0.7481, 0.222, 0.8444], ["O", 0.4637, 0.8978, 0.904], ["O", 0.4268, 0.6545, 0.8778], ["In", 0.3381, 0.573, 0.8253], ["O", 0.5683, 0.0261, 0.486], ["O", 0.0258, 0.4855, 0.9086], ["In", 0.5926, 0.0396, 0.9112], ["O", 0.8182, 0.8902, 0.8129], ["O", 0.344, 0.0812, 0.8585], ["O", 0.2738, 0.3018, 0.7437], ["O", 0.9905, 0.9937, 0.8903], ["O", 0.5443, 0.8565, 0.7236], ["O", 0.5205, 0.5277, 0.7825], ["O", 0.81, 0.1935, 0.791], ["In", 0.9343, 0.9571, 0.7011], ["O", 0.0202, 0.4571, 0.7492]]}, "structure_after_r2scan": {"lattice_angstrom": [[10.88, 0.0, 0.0], [0.0, 10.88, 0.0], [0.0, 0.0, 30.838]], "sites_fractional": [["Si", 0.0316, 0.0048, 0.4424], ["Si", 0.2333, 0.2238, 0.4389], ["Si", 0.9748, 0.4803, 0.4459], ["Si", 0.2776, 0.7701, 0.4436], ["Si", 0.4864, 0.9785, 0.4422], ["Si", 0.7746, 0.2622, 0.4431], ["Si", 0.5064, 0.5111, 0.438], ["Si", 0.7234, 0.7117, 0.4361], ["Si", 0.1221, 0.3756, 0.4006], ["Si", 0.3814, 0.1215, 0.3971], ["Si", 0.1301, 0.8654, 0.3969], ["Si", 0.3717, 0.6267, 0.3954], ["Si", 0.6246, 0.3653, 0.3991], ["Si", 0.8811, 0.1177, 0.4], ["Si", 0.6255, 0.8714, 0.3973], ["Si", 0.8766, 0.6149, 0.3963], ["Si", 0.9996, 0.2493, 0.3545], ["Si", 0.2512, 0.9977, 0.3533], ["Si", 0.9996, 0.7459, 0.3535], ["Si", 0.2451, 0.4986, 0.3539], ["Si", 0.5012, 0.2473, 0.353], ["Si", 0.751, 0.0, 0.3544], ["Si", 0.4992, 0.75, 0.3523], ["Si", 0.7463, 0.4941, 0.3532], ["Si", 0.125, 0.125, 0.3087], ["Si", 0.375, 0.375, 0.3087], ["Si", 0.125, 0.625, 0.3087], ["Si", 0.375, 0.875, 0.3087], ["Si", 0.625, 0.125, 0.3087], ["Si", 0.875, 0.375, 0.3087], ["Si", 0.625, 0.625, 0.3087], ["Si", 0.875, 0.875, 0.3087], ["Si", 0.0, 0.0, 0.2646], ["Si", 0.25, 0.25, 0.2646], ["Si", 0.0, 0.5, 0.2646], ["Si", 0.25, 0.75, 0.2646], ["Si", 0.5, 0.0, 0.2646], ["Si", 0.75, 0.25, 0.2646], ["Si", 0.5, 0.5, 0.2646], ["Si", 0.75, 0.75, 0.2646], ["Si", 0.125, 0.375, 0.2205], ["Si", 0.375, 0.125, 0.2205], ["Si", 0.125, 0.875, 0.2205], ["Si", 0.375, 0.625, 0.2205], ["Si", 0.625, 0.375, 0.2205], ["Si", 0.875, 0.125, 0.2205], ["Si", 0.625, 0.875, 0.2205], ["Si", 0.875, 0.625, 0.2205], ["Si", 0.0, 0.25, 0.1764], ["Si", 0.25, 0.0, 0.1764], ["Si", 0.0, 0.75, 0.1764], ["Si", 0.25, 0.5, 0.1764], ["Si", 0.5, 0.25, 0.1764], ["Si", 0.75, 0.0, 0.1764], ["Si", 0.5, 0.75, 0.1764], ["Si", 0.75, 0.5, 0.1764], ["Si", 0.125, 0.125, 0.1323], ["Si", 0.375, 0.375, 0.1323], ["Si", 0.125, 0.625, 0.1323], ["Si", 0.375, 0.875, 0.1323], ["Si", 0.625, 0.125, 0.1323], ["Si", 0.875, 0.375, 0.1323], ["Si", 0.625, 0.625, 0.1323], ["Si", 0.875, 0.875, 0.1323], ["Si", 0.0011, 0.0031, 0.089], ["Si", 0.2481, 0.256, 0.0846], ["Si", 0.0039, 0.5051, 0.0861], ["Si", 0.2413, 0.7547, 0.089], ["Si", 0.4959, 0.0086, 0.0875], ["Si", 0.7447, 0.2519, 0.0876], ["Si", 0.5016, 0.4953, 0.0876], ["Si", 0.7462, 0.7503, 0.0898], ["Si", 0.1382, 0.3959, 0.0372], ["Si", 0.3749, 0.1327, 0.0392], ["Si", 0.1216, 0.882, 0.0428], ["Si", 0.3654, 0.6215, 0.0503], ["Si", 0.6216, 0.3718, 0.0394], ["Si", 0.8762, 0.1282, 0.0464], ["Si", 0.6251, 0.88, 0.0472], ["Si", 0.8713, 0.6314, 0.0453], ["Si", 0.9762, 0.2808, 0.0054], ["Si", 0.2656, 0.9857, 0.9979], ["Si", 0.9708, 0.7788, 0.0023], ["Si", 0.2611, 0.4665, 0.9704], ["Si", 0.4714, 0.2797, 0.9906], ["Si", 0.7665, 0.9877, 0.0036], ["Si", 0.4723, 0.7672, 0.0119], ["Si", 0.7689, 0.4875, 0.0014], ["O", 0.1343, 0.8089, 0.6471], ["O", 0.8177, 0.2992, 0.6881], ["O", 0.444, 0.4782, 0.4832], ["Ta", 0.2076, 0.175, 0.5378], ["O", 0.7412, 0.6832, 0.5786], ["O", 0.0227, 0.5741, 0.5973], ["O", 0.775, 0.9369, 0.5252], ["O", 0.5449, 0.3593, 0.7228], ["Ta", 0.4326, 0.3784, 0.766], ["O", 0.9645, 0.636, 0.683], ["O", 0.1437, 0.2274, 0.872], ["O", 0.6806, 0.6202, 0.8597], ["In", 0.3485, 0.276, 0.8868], ["O", 0.691, 0.0665, 0.9687], ["Ta", 0.2784, 0.7279, 0.6397], ["O", 0.1409, 0.1072, 0.4467], ["O", 0.7536, 0.4245, 0.5474], ["O", 0.0282, 0.7113, 0.9607], ["O", 0.6237, 0.3736, 0.6306], ["O", 0.2127, 0.8124, 0.9078], ["O", 0.7894, 0.4938, 0.7469], ["O", 0.3792, 0.3939, 0.8321], ["O", 0.2385, 0.7079, 0.49], ["O", 0.0984, 0.7138, 0.7623], ["O", 0.5654, 0.6012, 0.695], ["Ta", 0.7059, 0.5603, 0.8061], ["O", 0.8544, 0.7865, 0.7378], ["Ta", 0.6785, 0.7928, 0.5368], ["O", 0.2309, 0.0414, 0.9517], ["O", 0.8726, 0.6209, 0.8039], ["O", 0.2999, 0.7319, 0.5763], ["In", 0.9551, 0.9767, 0.5512], ["O", 0.4797, 0.2241, 0.9401], ["O", 0.353, 0.7495, 0.7861], ["O", 0.3764, 0.8807, 0.456], ["O", 0.7769, 0.5569, 0.6395], ["O", 0.9881, 0.3375, 0.5961], ["Ta", 0.6697, 0.5014, 0.5905], ["In", 0.3797, 0.593, 0.5303], ["O", 0.3967, 0.412, 0.9844], ["In", 0.2034, 0.1316, 0.735], ["O", 0.8766, 0.3672, 0.4599], ["O", 0.0419, 0.1991, 0.5196], ["In", 0.9747, 0.2389, 0.6575], ["O", 0.1267, 0.0355, 0.5736], ["O", 0.7682, 0.0032, 0.7269], ["O", 0.3546, 0.7453, 0.6952], ["Ta", 0.0897, 0.6631, 0.9029], ["O", 0.513, 0.7104, 0.9639], ["In", 0.402, 0.8938, 0.5566], ["O", 0.8732, 0.3823, 0.9911], ["O", 0.1516, 0.9056, 0.8283], ["Ta", 0.0404, 0.3211, 0.9063], ["O", 0.5132, 0.7547, 0.5227], ["In", 0.6909, 0.449, 0.6909], ["O", 0.3347, 0.0563, 0.5368], ["O", 0.6912, 0.3897, 0.8246], ["Ta", 0.8596, 0.9053, 0.8734], ["In", 0.9004, 0.3209, 0.7496], ["O", 0.0204, 0.2305, 0.9573], ["O", 0.7601, 0.7349, 0.4866], ["Ta", 0.3772, 0.7768, 0.9233], ["O", 0.5912, 0.9369, 0.5672], ["Ta", 0.2052, 0.8519, 0.7772], ["O", 0.1825, 0.6162, 0.8545], ["Ta", 0.6635, 0.085, 0.5343], ["O", 0.7225, 0.5386, 0.9557], ["In", 0.4712, 0.9815, 0.6785], ["O", 0.9743, 0.7857, 0.5703], ["O", 0.2731, 0.2619, 0.4877], ["Ta", 0.4544, 0.0727, 0.8136], ["In", 0.6632, 0.6803, 0.921], ["O", 0.0088, 0.5441, 0.4909], ["In", 0.5769, 0.1908, 0.6384], ["O", 0.3454, 0.5341, 0.7416], ["O", 0.3233, 0.0073, 0.7748], ["O", 0.8573, 0.8374, 0.6467], ["O", 0.0315, 0.2017, 0.7261], ["O", 0.0059, 0.0539, 0.6521], ["In", 0.1924, 0.4618, 0.7108], ["O", 0.8685, 0.8839, 0.9874], ["O", 0.0071, 0.9379, 0.4875], ["Ta", 0.1379, 0.4356, 0.6026], ["O", 0.3627, 0.8609, 0.9889], ["O", 0.8833, 0.2962, 0.8789], ["In", 0.1729, 0.012, 0.888], ["O", 0.2125, 0.5131, 0.5525], ["O", 0.5745, 0.183, 0.5708], ["O", 0.8209, 0.1251, 0.5662], ["O", 0.7598, 0.0709, 0.8747], ["O", 0.2586, 0.6034, 0.9482], ["Ta", 0.4832, 0.6823, 0.7365], ["In", 0.1843, 0.0001, 0.6354], ["O", 0.3734, 0.8956, 0.627], ["O", 0.2243, 0.3682, 0.931], ["O", 0.7354, 0.205, 0.4903], ["O", 0.1144, 0.9468, 0.734], ["O", 0.473, 0.2053, 0.779], ["In", 0.087, 0.6661, 0.5342], ["O", 0.2339, 0.2871, 0.5822], ["In", 0.8878, 0.2926, 0.5385], ["O", 0.238, 0.5557, 0.6438], ["Ta", 0.7082, 0.8857, 0.764], ["O", 0.1329, 0.356, 0.6602], ["O", 0.9603, 0.7544, 0.8781], ["O", 0.5151, 0.5503, 0.5763], ["Ta", 0.9495, 0.6346, 0.7476], ["O", 0.6445, 0.7128, 0.7726], ["O", 0.3015, 0.0798, 0.6803], ["O", 0.7306, 0.8525, 0.9099], ["O", 0.5647, 0.1748, 0.8563], ["Ta", 0.9015, 0.6862, 0.6264], ["O", 0.5818, 0.9631, 0.8024], ["O", 0.6167, 0.6105, 0.443], ["Ta", 0.7511, 0.231, 0.8455], ["O", 0.4629, 0.9151, 0.9073], ["O", 0.4423, 0.6707, 0.8828], ["In", 0.3545, 0.5903, 0.83], ["O", 0.5571, 0.0302, 0.485], ["O", 0.0279, 0.4955, 0.9091], ["In", 0.5919, 0.0579, 0.9137], ["O", 0.8164, 0.8971, 0.8141], ["O", 0.3402, 0.0916, 0.8613], ["O", 0.2806, 0.3103, 0.7438], ["O", 0.9863, 0.0027, 0.8929], ["O", 0.5501, 0.8598, 0.7233], ["O", 0.5191, 0.5421, 0.786], ["O", 0.8269, 0.1978, 0.7949], ["In", 0.9352, 0.9371, 0.6995], ["O", 0.0325, 0.4712, 0.7479]]}, "definitions": "The barrier for holes is the channel's valence edge less the insulator's, and that for electrons is the insulator's conduction edge less the channel's. By our own rule, the glass's valence edge passes over one filled level for every 20 anions, which in oxides usually puts it 0.2 to 0.7 eV under the highest, and with nitrogen can put it further. Its conduction edge passes over up to as many empty levels that are spread over fewer than ten atoms.", "run_times": ["r²SCAN and HSE06 on the channel's crystal in our DFT code (8 atoms): 26 s on 16 vCPUs (Intel Xeon).", "melt, quench and vibrations of the glass with PET-MAD, 6 runs (108 atoms): 1,815 to 2,124 s each on 4 vCPUs (AMD EPYC).", "r²SCAN relaxation of the glass in our DFT code, 6 runs (108 atoms): 241 to 476 s each on 16 vCPUs (AMD EPYC).", "levels of the glass in our DFT code, once with HSE06 and twice with dielectric-dependent PBE0, 6 runs (108 atoms): 308 to 527 s each on 16 vCPUs (AMD EPYC, Intel Xeon).", "melt and quench of the insulator on the channel with PET-MAD, 10 runs (218 atoms): 458 to 1,276 s each on 16 vCPUs (AMD EPYC, Intel Xeon).", "r²SCAN relaxation of the stack in our DFT code, 10 runs (218 atoms): 118 to 453 s each on 16 vCPUs (AMD EPYC, Intel Xeon)."]}